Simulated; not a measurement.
{"formula": "Cr2ZrSe4", "space_group": "C2/m", "property": "plasma frequency and Fermi velocity", "method": {"name": "r²SCAN", "program": "The DFT code and BoltzTraP2 26.3.1", "known_error": "In our tests on 28 metals, its plasma frequencies missed the measured ones by 13% in the median and were mostly too high, most of all in the magnets Fe and FeSn, at 1.7 and 2.6 times the measured."}, "notes": ["BoltzTraP2 interpolated the bands from 1074 irreducible k-points. The sums over the Fermi surface are at 300 K, without spin–orbit coupling. The plasma frequency is Drude's, unscreened. All electrons are taken to have one mean free path λ, which isn't calculated. Correlations that make electrons heavier are left out.", "These are the figures of the magnetic order that is given, and can change much with that order.", "The remaining notes are on the crystal's structure and ground state.", "Without a U, r²SCAN can turn an insulating sulfide or selenide with moments into a metal, as r²SCAN did GaV₄S₈ in our tests, though most such metals had no gap in HSE06 either.", "r²SCAN can give a metal moments that are too large, or that the real one lacks, and can choose the wrong order.", "r²SCAN puts the magnetic metals Cr, Fe and Co too low in energy beside many of their compounds, so this crystal's energy above the hull may be too high."], "values": {"plasma_frequency_eV": 2.47, "rms_fermi_velocity_1e5_m_per_s": 3.85, "resistivity_times_mean_free_path_1e-16_ohm_m2": 33.2, "lowest_plasma_frequency_eV": 1.18, "highest_plasma_frequency_eV": 3.25, "resistivity_times_mean_free_path_along_best_axis_1e-16_ohm_m2": 20.1, "resistivity_times_mean_free_path_along_worst_axis_1e-16_ohm_m2": 111, "spin_polarisation_of_current_percent": 43}, "structure": {"cell": {"a": 14.071, "b": 3.705, "c": 6.573, "beta": 118.25}, "sites": [["Cr", "4i", 0.2599, 0, 0.2417], ["Zr", "2a", 0, 0, 0], ["Se", "4i", 0.1293, 0, 0.8034], ["Se", "4i", 0.3635, 0, 0.6983]], "relaxed_in": "r²SCAN", "starting_structure": "a calculated one from the Open Quantum Materials Database"}, "ground_state": {"method": "r²SCAN", "program": "dft", "energy_above_hull_meV_per_atom": 42, "magnetic_order": "ferromagnetic"}, "notes_on_the_results": {"notes": ["The plasma frequency is 3.25 eV along b, 2.53 along a and 1.18 normal to the ab plane, with a root mean square of 2.47.", "The resistivity times λ is 20.1 × 10⁻¹⁶ Ω m² along b, 31.6 along a and 111 normal to the ab plane, with a harmonic mean of 33.2.", "The mean plasma frequency is 2.09 eV for the majority spin and 1.32 eV for the minority spin, which add in squares. In these sums the two spins have 0.29 and 0.05 states per eV and atom, with root-mean-square velocities of 3.53 and 5.32 × 10⁵ m/s. With one relaxation time, the current's spin polarisation is 43%, in favour of the majority spin."]}, "run_times": {"this_property": ["r²SCAN single point with band energies, 6 runs (7 atoms, 648 k-points, spin-polarised): from 16 s (bands at 403 k-points) to 54 s (bands at 537 k-points) on 16 vCPUs, summing to 3.1 min.", "BoltzTraP2, band interpolation and Boltzmann transport, 3 runs (7 atoms, 5 bands): from 4 s (146 irreducible k-points) to 7 s (1,074 irreducible k-points) on 4 vCPUs (Intel Xeon), summing to 15 s.", "Together these used 51 vCPU-minutes."]}}